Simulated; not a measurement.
{"formula": "Pt6AgZn", "space_group": "P4/mmm", "property": "relaxed structure and formation energy", "method": {"name": "r²SCAN", "program": "our DFT code", "known_error": "On alloys and other crystals with few anions or none in our tests, it missed measured formation enthalpies by 0.05 eV per atom and volumes by 1.5% on average. Its competing phases and elements may have used any of our builds. Put on one zero, their energies agreed within 0.13 meV per atom in nine of ten, but about one magnetic run in fifty ended in another state."}, "notes": ["A learned potential took the relaxation's first steps, and DFT finished it. No distortion of lower symmetry was looked for, except any that an order of spins or orbitals brings, so the crystal may be unstable against one.", "The values with spin–orbit coupling rest on a further run, with no atom moved. All the others leave it out. In our tests on six compounds, our DFT code and VASP differed by 0.01 eV per atom on average in the coupling's effect on the formation energy.", "The hull is built from a list of measured and predicted phases of these elements, in the same method. Most of those were relaxed by a learned potential and then loosely by DFT, which in a few left the potential's cell as it was.", "In our tests the cohesive energies of 22 transition metals missed by 0.4 eV per atom on average, and a compound carries its elements' errors in proportion.", "The states at the Fermi level are averaged over about 0.1 eV.", "A label such as Pt1 counts that element's sites, in the structure's order.", "The formation energy is relative to fcc Pt, fcc Ag and hcp Zn.", "Our list of phases has no other structure of this formula, so none was compared."], "structure": {"cell": {"a": 3.937, "c": 7.85}, "sites": [["Pt", "1a", 0, 0, 0], ["Pt", "1b", 0, 0, 0.5], ["Pt", "4i", 0, 0.5, 0.258], ["Ag", "1c", 0.5, 0.5, 0], ["Zn", "1d", 0.5, 0.5, 0.5]], "relaxed_in": "r²SCAN", "before_relaxation": {"source": "a calculated one from the Alexandria database", "space_group": "P4/mmm", "cell": {"a": 3.974, "c": 7.913}, "sites": [["Pt", "1a", 0, 0, 0], ["Pt", "1b", 0, 0, 0.5], ["Pt", "4i", 0, 0.5, 0.2581], ["Ag", "1c", 0.5, 0.5, 0], ["Zn", "1d", 0.5, 0.5, 0.5]]}}, "values": {"formation_energy_eV_per_atom": -0.185, "energy_above_hull_meV_per_atom": 36, "cohesive_energy_eV_per_atom": 4.99, "band_gap_eV": 0.0, "states_at_fermi_level_per_eV_per_atom": 0.79, "unenhanced_sommerfeld_coefficient_mJ_per_K2_per_mol_of_atoms": 1.85, "density_g_per_cm3": 18.34, "volume_Å3_per_atom": 15.2, "magnetic_order": "none", "formation_energy_with_spin_orbit_eV_per_atom": -0.16, "band_gap_with_spin_orbit_eV": 0.0, "states_at_fermi_level_with_spin_orbit_per_eV_per_atom": 0.77, "dimensions_of_bonding": 3, "is_polar": false, "nearest_neighbours_Å": {"Pt–Pt": 2.74, "Pt–Zn": 2.74, "Pt–Ag": 2.78}, "neighbours": {"Pt1": "4 Ag at 2.78 Å and 8 Pt at 2.82 Å [cuboctahedron]", "Pt2": "8 Pt at 2.74 Å and 4 Zn at 2.78 Å [cuboctahedron]", "Pt3": "8 Pt (2 at 2.74, 4 at 2.78 and 2 at 2.82 Å), 2 Zn at 2.74 Å and 2 Ag at 2.82 Å [cuboctahedron]", "Ag": "12 Pt (4 at 2.78 and 8 at 2.82 Å) [cuboctahedron]", "Zn": "12 Pt (8 at 2.74 and 4 at 2.78 Å) [cuboctahedron]"}, "shortest_distances_of_other_pairs_Å": {"Ag–Zn": 3.92, "Ag–Ag": 3.94, "Zn–Zn": 3.94}, "lowest_mixture_of_other_formulas": [{"formula": "Pt5Zn", "space_group": "Cmmm", "share_of_atoms": 0.75, "formation_energy_eV_per_atom": -0.267, "structure_is_from": "Alexandria"}, {"formula": "PtAg", "space_group": "R-3m", "share_of_atoms": 0.25, "formation_energy_eV_per_atom": -0.082, "structure_is_from": "the Materials Project"}], "energy_above_that_mixture_meV_per_atom": 36}, "notes_on_the_results": {"notes": ["No lower state came from starting with parallel or opposed spins."]}, "run_times": {"relaxation_and_ground_state": ["The learned potential PET-MAD, first guess at the structure, which DFT may not use (8 atoms): 15 s on 4 vCPUs (AMD EPYC).", "Our DFT code, r²SCAN single point, 11 runs (8 atoms): from 8 s (294 k-points, light settings) to 20 s (294 k-points, spin-polarised, light settings) on 4 vCPUs (AMD EPYC), summing to 2.4 min.", "Our DFT code, r²SCAN relaxation (8 atoms, 294 k-points, 4 steps): 13 s on 4 vCPUs (AMD EPYC).", "Our DFT code, r²SCAN single point with band energies (8 atoms, 384 k-points, bands at 186 k-points): 19 s on 4 vCPUs (AMD EPYC).", "Our DFT code, r²SCAN single point with density of states (8 atoms, 144 k-points, 1,152-point k-mesh for the density of states): 15 s on 4 vCPUs (AMD EPYC).", "Our DFT code, r²SCAN+SOC single point with density of states (8 atoms, 144 k-points, 1,152-point k-mesh for the density of states): 20 s on 16 vCPUs (AMD EPYC).", "Together these used 19 vCPU-minutes."]}}